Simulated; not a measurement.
{"formula": "KCoFe2Br8", "space_group": "P1", "property": "Bader charges", "method": {"name": "r²SCAN+U+rVV10 (U = 2.3 eV on Co and 2.5 eV on Fe), with Bader's analysis of the density", "program": "our DFT code", "known_error": "In our tests on over 100 crystals, our DFT code's and VASP's mean charges of an element differed by 0.01 e in the median, and by about 0.3 e at most, in perchlorates, where our DFT code's match a calculation with all the electrons."}, "notes": ["Sites are numbered by element in the order of the structure's list, and are given only where an element's atoms differ by 0.05 e or more.", "A Bader charge is not an oxidation state: in a salt it's usually smaller, and in an alloy it also counts how the atoms share the space.", "Our own script averages the atoms' charges, and gives any maximum of the density on a bond between two like atoms of a non-metal or metalloid to those atoms.", "The remaining notes are on the crystal's structure and ground state.", "In our tests on five chlorides and bromides, the gap in r²SCAN with a U was up to 1.5 eV too narrow.", "r²SCAN+U+rVV10 can choose the wrong magnetic order, or give one to a crystal that really has none.", "With a U, an order of the d orbitals can distort a crystal far more than it really does."], "values": {"mean_charges_e": {"K": 0.87, "Co": 1.14, "Fe": 1.31, "Br": -0.58}, "charges_of_unlike_sites_e": {"Fe1": 1.42, "Fe2": 1.21, "Br1": -0.63, "Br2": -0.49, "Br3": -0.54, "Br4": -0.53, "Br5": -0.68, "Br6": -0.63, "Br7": -0.59, "Br8": -0.54}, "mean_basin_volumes_Å3": {"K": 22.9, "Co": 11.7, "Fe": 13.6, "Br": 36.6}}, "structure": {"cell": {"a": 6.424, "b": 6.482, "c": 9.311, "alpha": 84.05, "beta": 84.71, "gamma": 70.3}, "sites": [["K", "1a", 0, 0, 0], ["Co", "1a", 0.9634, 0.0342, 0.5175], ["Fe", "1a", 0.3575, 0.4299, 0.2954], ["Fe", "1a", 0.6001, 0.6679, 0.7268], ["Br", "1a", 0.1886, 0.7559, 0.7085], ["Br", "1a", 0.215, 0.2791, 0.5077], ["Br", "1a", 0.2449, 0.819, 0.3056], ["Br", "1a", 0.2581, 0.3673, 0.0744], ["Br", "1a", 0.6271, 0.7594, 0.9657], ["Br", "1a", 0.717, 0.2574, 0.7175], ["Br", "1a", 0.7311, 0.8009, 0.4912], ["Br", "1a", 0.7518, 0.3053, 0.2958]], "relaxed_in": "r²SCAN+U+rVV10 (U = 2.3 eV on Co and 2.5 eV on Fe)", "starting_structure": "a calculated one from the Alexandria database"}, "ground_state": {"method": "r²SCAN+U+rVV10", "program": "our DFT code", "energy_above_hull_meV_per_atom": 79, "magnetic_order": "ferrimagnetic"}, "notes_on_the_results": {"notes": ["The basins leave out 2% of the cell, where the density is under 0.001 electrons per bohr³.", "The remaining notes are on the crystal's structure and ground state.", "The crystal's relaxation began in space group C2/m with 12 atoms in the primitive cell, and didn't keep that symmetry."]}, "run_times": {"this_property": ["Our DFT code, r²SCAN+U+rVV10 single point with Bader charges (12 atoms, 120 k-points, spin-polarised): 3.1 min on 16 vCPUs (Intel Xeon)."]}}